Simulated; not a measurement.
{"formula": "C8H10N16O5", "space_group": "C2/c", "property": "band gap", "method": {"name": "HSE06, without phonons or spin–orbit coupling, but for the values that name the coupling", "program": "dft", "known_error": ""}, "notes": ["HSE06's band edges were sought on its k-mesh, at points where the ground state's bands lie at or near their edges, and where its own levels pointed to a narrower gap. So a place that symmetry doesn't fix is usually taken from those bands, and is only rough.", "Coordinates of k are in the reciprocal axes of the conventional cell."], "structure": {"cell": {"a": 11.917, "b": 4.668, "c": 25.43, "beta": 94.68}, "sites": [["C", "8f", 0.1244, 0.2395, 0.3971], ["C", "8f", 0.1631, 0.2078, 0.3463], ["C", "8f", 0.1655, 0.0519, 0.4401], ["C", "8f", 0.2435, 0.0173, 0.8426], ["H", "8f", 0.0414, 0.0712, 0.7278], ["H", "8f", 0.0754, 0.2172, 0.4979], ["H", "8f", 0.0784, 0.5192, 0.3024], ["H", "8f", 0.1673, 0.0711, 0.0159], ["H", "8f", 0.1764, 0.3273, 0.27], ["O", "4e", 0, 0.8042, 0.25], ["O", "8f", 0.0066, 0.4829, 0.4486], ["O", "8f", 0.0188, 0.3736, 0.8685], ["N", "8f", 0.0463, 0.4597, 0.4054], ["N", "8f", 0.1316, 0.0678, 0.4885], ["N", "8f", 0.1348, 0.3558, 0.3032], ["N", "8f", 0.1389, 0.1674, 0.1775], ["N", "8f", 0.1506, 0.1273, 0.1272], ["N", "8f", 0.2026, 0.3826, 0.1974], ["N", "8f", 0.2246, 0.3262, 0.1144], ["N", "8f", 0.2419, 0.1547, 0.9341]], "relaxed_in": "r²SCAN+rVV10", "starting_structure": "a measured one from the Crystallography Open Database"}, "values": {"band_gap_eV": 3.08, "gap_type": "indirect, but nearly direct", "valence_top_at": "near k = (0.2, 0.2, 0)", "conduction_bottom_at": "zone-boundary point k = (0.5, 0.5, 0)", "least_direct_gap_eV": 3.11, "least_direct_gap_at": "zone-boundary point k = (0.5, 0.5, 0)", "band_gap_with_spin_orbit_eV": 3.08}, "ground_state": {"method": "r²SCAN+rVV10", "program": "dft", "energy_above_hull_meV_per_atom": 391, "band_gap_eV": 2.3, "magnetic_order": "none"}, "notes_on_the_results": {"notes": ["Spin–orbit coupling doesn't change the gap in r²SCAN on this structure, and so is taken not to change HSE06's."]}, "run_times": {"this_property": ["HSE06 single point with band energies (78 atoms, 25 k-points, bands at 5 k-points): 60 s on 32 vCPUs (Intel Xeon).", "r²SCAN single point, 2 runs (78 atoms): 23 s (25 k-points) and 33 s (80 k-points) on 16 vCPUs (Intel Xeon).", "r²SCAN single point with band energies, 2 runs (78 atoms, 25 k-points): 23 s (bands at 30 k-points) and 32 s (bands at 42 k-points) on 16 vCPUs (Intel Xeon).", "r²SCAN+SOC single point with band energies (78 atoms, 25 k-points, with a search for the band edges over many further k-points): 50 s on 16 vCPUs (Intel Xeon).", "Together these used 75 vCPU-minutes.", "Of these, the runs added for a study of the band edges with spin–orbit coupling (methods run: r²SCAN, r²SCAN+SOC) used 43 vCPU-minutes.", "A calculation may also rest on runs that weren't added for it."]}}